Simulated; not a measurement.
{"formula": "Li3N", "space_group": "P6/mmm", "property": "how the gap and the moments change with volume and pressure", "method": {"name": "a calculation under pressure, starting from the crystal as relaxed in rev-vdW-DF2", "program": "VASP 6.6.1", "run_in": "rev-vdW-DF2", "as_run": ["VASP calculated the response to pressure, in rev-vdW-DF2."], "in_general": "The crystal is held at 2% less and more volume, or 1% if its gap is narrow, with its shape and atoms relaxed, in the ground state's own method and magnetic order. The gap is that method's own, and not a hybrid's. No slope counts where the two sides differ widely, as when another band edge or spin state takes over. Our DFT code or VASP gives each cell's forces, stress, moments and levels. Our DFT code relaxes the atoms, and our own scripts do so for VASP, whose stress they correct for its cutoff. They also choose the cells and take differences."}, "notes": ["These calculations were built for searches that have targets. A number that is said to meet or count for no target, or not to be judged, is one that we don't rely on."], "structure": {"cell": {"a": 3.623, "c": 3.859}, "sites": [["Li", "1a", 0, 0, 0], ["Li", "2d", "1/3", "2/3", 0.5], ["N", "1b", 0, 0, 0.5]], "relaxed_in": "rev-vdW-DF2", "starting_structure": "a measured one from the Crystallography Open Database"}, "values": {"gap's_slope_with_the_logarithm_of_the_volume_in_eV": null, "gap's_slope_with_pressure_in_meV_per_GPa": null, "least_direct_gap's_slope_with_the_logarithm_of_the_volume_in_eV": -2.9, "growth_of_the_moments_for_1%_more_volume_in_%": null, "bulk_modulus_under_hydrostatic_pressure_in_GPa": 54}, "notes_on_the_results": {"notes": ["VASP calculated the response to pressure, in rev-vdW-DF2.", "Under pressure: with 2% less and more volume (steps of 0.02 in ln V), and the shape and atoms relaxed, the pressure changes by +1.12 and −1.04 GPa, which is a bulk modulus of 54.0 GPa. Each 1% of volume changes a by 0.33% and c by 0.34%.", "The rev-vdW-DF2 gap changes by +38 meV when squeezed and by −53 meV when stretched. Those make no single slope, as the bottom of the conduction bands moves to another k-point when squeezed. The squeezed side alone gives a dE/d ln V of −1.91 eV and the stretched side −2.64, and neither counts for a target.", "The least direct gap changes by +58 meV when squeezed and by −58 meV when stretched, so its dE/d ln V is −2.90 eV and its dE/dP is 53.7 meV per GPa."]}, "run_times": {"this_calculation": ["The learned potential PET-OMat, finite-difference Hessian to precondition DFT's relaxation, 5 runs (4 atoms): 1 s each on 4 vCPUs (Intel Xeon), summing to 5 s.", "VASP, rev-vdW-DF2 relaxation in a fixed cell, 5 runs (4 atoms, 10×10×10 k-mesh, 1 step): 15 to 20 s each on 16 vCPUs, summing to 91 s.", "VASP, rev-vdW-DF2 single point with band energies, 3 runs (4 atoms, 294 k-points, bands at 58 k-points): 19 to 21 s each on 16 vCPUs (Intel Xeon), summing to 59 s.", "Together these used 40 vCPU-minutes."]}}